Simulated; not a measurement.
{"material": "amorphous Hf₀.₆Si₀.₄O₂ on Si", "family": "amorphous insulators on silicon, germanium and other cubic channels", "design": {"channel": "Si", "host": "Hf", "guest": "Si", "share": 0.4, "nitrogen": 0}, "what": "one periodic stack of amorphous Hf₀.₆Si₀.₄O₂ and Si(001), with two interfaces", "formula": "Hf24O96Si104", "method": "A stack is periodic, with two abrupt interfaces on Si(001), and has no native oxide, interlayer, hydrogen or fixed charge. The insulator has just enough extra anions to take the electrons of the faces' cut bonds. The insulator was melted and quenched between the faces by the learned potential PET-MAD, with every mass set to 25 u, under restraints that keep the channel whole, its back bonds free of anions, the anions apart and the film unpolarised. Then r²SCAN relaxed it for up to about eight steps at one k-point, with the channel's inner planes held, and lined up the two sides by the potentials at their atoms. The insulator's edges are medians over 6 cells of the glass alone, which PET-MAD quenched and r²SCAN relaxed. They are from PBE0 with 1/ε∞ of exact exchange, in one snapshot of PET-MAD's zero-point and 300 K vibrations. The channel's edges are HSE06's at r²SCAN's lattice, with the valence edge raised as spin–orbit coupling raises r²SCAN's. The code is our DFT code, but for the channel's lattice and spin–orbit shift and the glass's ε∞, which are VASP's.", "check_against_measurements": {"summary": "This method failed its check, against internal photoemission from one group on 12 channels and photoemission from seven groups on silicon. Between channels, a change in the insulator's conduction edge over the channel's valence edge was 0.68 eV off (root mean square), where 0.5 was allowed and predicting no change gives 0.70. A change of insulator was 0.69 eV off for electrons, against 0.64, and 0.87 for holes, against 0.92. Without silica, both were about twice as far off as predicting no change. Against internal photoemission, the conduction edges of insulators other than silica lay 0.5 eV too low on silicon, on average, and 0.5 eV too high on germanium. Barriers for holes were 0.7 eV too high on average, and Al₂O₃'s and HfO₂'s on silicon 0.9 to 2.3 eV too high. Nine of the alloy channels weren't compared, SiGe among them. The channel's gap, which the barrier for electrons subtracts, is unchecked, as are the density, the permittivity and the bonds.", "properties": {}}, "caveats": ["The potential feels no long-range field, and it sets where the ions near the interface end up, and so the interface's dipole. Melting eight pairs again in r²SCAN moved their mean barriers by up to 0.7 eV, and the standard errors leave that out.", "A stack has a gap if r²SCAN gives it over 0.3 eV at its one k-point. The others are averaged in, and the mean is unsound if they are the majority.", "By our own rule, a cell is partly crystallised if its cations' strongest Bragg peak is over half a perfect crystal's. Glassy ones have 0.15 to 0.4 of it, and some lie between.", "The hybrid's gaps of these glasses can miss those of real films by about 2 eV either way. Silica's is 9.9 eV against a measured 8.9 (Afanas'ev and Stesmans, 2000)."], "against_photoemission": "This very pair wasn't compared. In the check's Hf₀.₇Si₀.₃O₂ on Si, the insulator's conduction edge over the channel's valence edge is 0.37 eV below the median of 2 series of measurements (whose values span 0.5 eV), and the barrier for holes is 1.20 eV above the median of 2 series of measurements (whose values span 0.6 eV). This design may miss by another amount.", "this_stack": {"electron_barrier_ev": 1.93, "hole_barrier_ev": 4.323, "r2scan_gap_at_one_k_point_ev": 0.951}, "mean_of_all_stacks": {"electron_barrier_ev": 1.778, "hole_barrier_ev": 4.477, "percent_with_a_gap": 100.0}, "partly_crystallised": false, "strongest_bragg_peak_of_the_cations": 0.195, "mean_atom_of_the_channel_faces": {"bonds_to_insulator_anions": 2.0, "bonds_to_insulator_cations": 0.0, "bonds_along_the_face": 0.0, "share_with_under_four_bonds": 0.0}, "largest_force_left_ev_angstrom": 0.125, "quench_ps": 14.1, "structure_from_learned_potential": {"lattice_angstrom": [[10.88, 0.0, 0.0], [0.0, 10.88, 0.0], [0.0, 0.0, 33.554]], "sites_fractional": [["Si", 0.0145, 0.0301, 0.4118], ["Si", 0.2357, 0.2221, 0.4086], ["Si", 0.0161, 0.5143, 0.4109], ["Si", 0.2162, 0.727, 0.4109], ["Si", 0.5124, 0.0216, 0.4058], ["Si", 0.7216, 0.2278, 0.3988], ["Si", 0.5141, 0.5253, 0.4068], ["Si", 0.7323, 0.7261, 0.4097], ["Si", 0.127, 0.373, 0.3698], ["Si", 0.3687, 0.1193, 0.3636], ["Si", 0.1152, 0.8757, 0.3705], ["Si", 0.3661, 0.629, 0.3681], ["Si", 0.6144, 0.3788, 0.3644], ["Si", 0.8763, 0.1229, 0.3649], ["Si", 0.6254, 0.8722, 0.369], ["Si", 0.8753, 0.6215, 0.3681], ["Si", 0.0015, 0.2526, 0.3258], ["Si", 0.2432, 0.992, 0.3255], ["Si", 0.997, 0.7501, 0.3266], ["Si", 0.2489, 0.498, 0.3264], ["Si", 0.4942, 0.2489, 0.3241], ["Si", 0.7492, 0.9958, 0.3255], ["Si", 0.497, 0.7512, 0.3265], ["Si", 0.75, 0.4995, 0.3254], ["Si", 0.125, 0.125, 0.2837], ["Si", 0.375, 0.375, 0.2837], ["Si", 0.125, 0.625, 0.2837], ["Si", 0.375, 0.875, 0.2837], ["Si", 0.625, 0.125, 0.2837], ["Si", 0.875, 0.375, 0.2837], ["Si", 0.625, 0.625, 0.2837], ["Si", 0.875, 0.875, 0.2837], ["Si", 0.0, 0.0, 0.2432], ["Si", 0.25, 0.25, 0.2432], ["Si", 0.0, 0.5, 0.2432], ["Si", 0.25, 0.75, 0.2432], ["Si", 0.5, 0.0, 0.2432], ["Si", 0.75, 0.25, 0.2432], ["Si", 0.5, 0.5, 0.2432], ["Si", 0.75, 0.75, 0.2432], ["Si", 0.125, 0.375, 0.2026], ["Si", 0.375, 0.125, 0.2026], ["Si", 0.125, 0.875, 0.2026], ["Si", 0.375, 0.625, 0.2026], ["Si", 0.625, 0.375, 0.2026], ["Si", 0.875, 0.125, 0.2026], ["Si", 0.625, 0.875, 0.2026], ["Si", 0.875, 0.625, 0.2026], ["Si", 0.0, 0.25, 0.1621], ["Si", 0.25, 0.0, 0.1621], ["Si", 0.0, 0.75, 0.1621], ["Si", 0.25, 0.5, 0.1621], ["Si", 0.5, 0.25, 0.1621], ["Si", 0.75, 0.0, 0.1621], ["Si", 0.5, 0.75, 0.1621], ["Si", 0.75, 0.5, 0.1621], ["Si", 0.125, 0.125, 0.1216], ["Si", 0.375, 0.375, 0.1216], ["Si", 0.125, 0.625, 0.1216], ["Si", 0.375, 0.875, 0.1216], ["Si", 0.625, 0.125, 0.1216], ["Si", 0.875, 0.375, 0.1216], ["Si", 0.625, 0.625, 0.1216], ["Si", 0.875, 0.875, 0.1216], ["Si", 0.0019, 0.997, 0.0819], ["Si", 0.2478, 0.2552, 0.0816], ["Si", 0.0062, 0.4966, 0.0806], ["Si", 0.2561, 0.7445, 0.0796], ["Si", 0.5011, 0.9991, 0.0813], ["Si", 0.7516, 0.2486, 0.082], ["Si", 0.4973, 0.5041, 0.0803], ["Si", 0.7495, 0.7535, 0.0836], ["Si", 0.1317, 0.3786, 0.0368], ["Si", 0.3772, 0.1302, 0.044], ["Si", 0.132, 0.8733, 0.0419], ["Si", 0.3792, 0.6273, 0.0344], ["Si", 0.6297, 0.3771, 0.0436], ["Si", 0.8781, 0.1256, 0.0426], ["Si", 0.6318, 0.8781, 0.0416], ["Si", 0.8803, 0.6314, 0.0461], ["Si", 0.0159, 0.2299, 0.0019], ["Si", 0.2283, 0.0305, 0.0061], ["Si", 0.9899, 0.7635, 0.0035], ["Si", 0.2887, 0.4672, 0.9937], ["Si", 0.4972, 0.2616, 0.0046], ["Si", 0.7841, 0.9768, 0.0026], ["Si", 0.5358, 0.7386, 0.9985], ["Si", 0.7379, 0.5264, 0.0083], ["O", 0.297, 0.9781, 0.9671], ["O", 0.942, 0.2726, 0.9629], ["O", 0.1199, 0.4599, 0.8], ["O", 0.7701, 0.8857, 0.8679], ["O", 0.3661, 0.106, 0.5326], ["O", 0.69, 0.7444, 0.5614], ["O", 0.7095, 0.817, 0.7846], ["Hf", 0.7857, 0.7075, 0.512], ["O", 0.6196, 0.4002, 0.8389], ["O", 0.3506, 0.1443, 0.813], ["O", 0.5221, 0.8137, 0.9553], ["Si", 0.5821, 0.1796, 0.9205], ["Hf", 0.5382, 0.7676, 0.5892], ["O", 0.5331, 0.7041, 0.7248], ["O", 0.4286, 0.469, 0.5265], ["O", 0.9552, 0.9954, 0.4544], ["Hf", 0.3439, 0.301, 0.6866], ["O", 0.0448, 0.349, 0.516], ["O", 0.8935, 0.8755, 0.9985], ["Si", 0.3983, 0.2048, 0.7728], ["O", 0.2619, 0.7838, 0.4534], ["Hf", 0.8608, 0.4581, 0.7719], ["Hf", 0.435, 0.1648, 0.4824], ["O", 0.3959, 0.1107, 0.7342], ["O", 0.9576, 0.6972, 0.8792], ["O", 0.7085, 0.5523, 0.7666], ["Si", 0.0223, 0.2306, 0.5453], ["O", 0.6227, 0.625, 0.4136], ["Hf", 0.6847, 0.2462, 0.8168], ["Si", 0.0247, 0.4924, 0.6854], ["O", 0.9333, 0.2824, 0.5807], ["O", 0.1269, 0.6001, 0.6847], ["O", 0.8345, 0.1091, 0.7978], ["O", 0.3144, 0.2527, 0.4488], ["O", 0.4017, 0.6498, 0.5893], ["O", 0.6457, 0.5829, 0.5016], ["Hf", 0.3328, 0.3772, 0.9046], ["Si", 0.6341, 0.52, 0.867], ["Hf", 0.6596, 0.2234, 0.7179], ["Si", 0.4776, 0.7702, 0.6855], ["Hf", 0.0523, 0.3589, 0.617], ["O", 0.6654, 0.6461, 0.8418], ["O", 0.1817, 0.4593, 0.5955], ["O", 0.8279, 0.4882, 0.9718], ["O", 0.6156, 0.1298, 0.413], ["Hf", 0.2967, 0.5439, 0.5588], ["O", 0.4266, 0.6206, 0.8086], ["Hf", 0.8279, 0.9568, 0.764], ["Si", 0.7366, 0.2422, 0.4862], ["O", 0.9427, 0.5091, 0.7244], ["Hf", 0.139, 0.1073, 0.8715], ["O", 0.7147, 0.2207, 0.903], ["O", 0.5415, 0.2432, 0.7755], ["O", 0.5208, 0.2909, 0.6891], ["O", 0.8122, 0.3485, 0.5093], ["O", 0.9084, 0.57, 0.5184], ["Hf", 0.977, 0.1784, 0.6968], ["Si", 0.2976, 0.7542, 0.4993], ["Hf", 0.3873, 0.9147, 0.9222], ["O", 0.3321, 0.4732, 0.6785], ["O", 0.4767, 0.2684, 0.9034], ["O", 0.9342, 0.018, 0.7211], ["O", 0.4372, 0.6969, 0.5007], ["O", 0.9364, 0.8635, 0.7979], ["O", 0.4569, 0.012, 0.4513], ["Si", 0.1929, 0.1324, 0.6126], ["O", 0.6035, 0.0985, 0.8378], ["Hf", 0.3793, 0.6627, 0.866], ["O", 0.9511, 0.4846, 0.6441], ["O", 0.2584, 0.4914, 0.9469], ["O", 0.0228, 0.7077, 0.9579], ["Si", 0.4919, 0.9896, 0.7371], ["O", 0.0915, 0.3496, 0.6837], ["Hf", 0.4569, 0.0011, 0.8353], ["O", 0.7503, 0.4882, 0.8958], ["O", 0.9919, 0.4574, 0.8971], ["Si", 0.5032, 0.5582, 0.4951], ["Si", 0.342, 0.9795, 0.5568], ["Hf", 0.0569, 0.5424, 0.8482], ["O", 0.8098, 0.2225, 0.6854], ["O", 0.2933, 0.2096, 0.6393], ["O", 0.2967, 0.4742, 0.855], ["O", 0.9088, 0.5825, 0.8155], ["O", 0.1179, 0.6192, 0.4236], ["O", 0.3942, 0.3576, 0.9856], ["Si", 0.93, 0.4366, 0.4988], ["Si", 0.9561, 0.2045, 0.7981], ["O", 0.315, 0.0115, 0.8763], ["O", 0.1494, 0.2175, 0.5744], ["O", 0.5753, 0.1952, 0.9693], ["O", 0.6375, 0.0411, 0.7352], ["O", 0.2128, 0.2512, 0.8984], ["O", 0.4685, 0.9256, 0.7802], ["Hf", 0.8844, 0.2975, 0.9085], ["O", 0.2461, 0.0067, 0.5947], ["O", 0.0938, 0.9445, 0.8986], ["O", 0.9966, 0.0986, 0.5257], ["O", 0.5904, 0.2475, 0.4937], ["O", 0.5653, 0.7649, 0.6478], ["O", 0.7439, 0.3137, 0.761], ["O", 0.1252, 0.1276, 0.4221], ["O", 0.9598, 0.4564, 0.4515], ["O", 0.1835, 0.6794, 0.8567], ["O", 0.9834, 0.256, 0.7535], ["Hf", 0.6806, 0.8826, 0.9172], ["O", 0.9749, 0.1643, 0.889], ["O", 0.6261, 0.6187, 0.9943], ["O", 0.7789, 0.1031, 0.4975], ["O", 0.7756, 0.2758, 0.4408], ["O", 0.543, 0.032, 0.9125], ["O", 0.778, 0.7595, 0.4536], ["O", 0.7458, 0.9987, 0.9566], ["O", 0.7576, 0.7304, 0.935], ["Hf", 0.5899, 0.676, 0.7787], ["O", 0.2882, 0.8784, 0.526], ["Si", 0.2706, 0.5989, 0.6955], ["Hf", 0.8694, 0.5962, 0.9261], ["Hf", 0.1114, 0.7753, 0.906], ["O", 0.8705, 0.8806, 0.5184], ["O", 0.3241, 0.3255, 0.7557], ["O", 0.4682, 0.495, 0.4519], ["Hf", 0.83, 0.758, 0.8314], ["O", 0.28, 0.5909, 0.7439], ["O", 0.0766, 0.1444, 0.8169], ["O", 0.212, 0.6521, 0.5211], ["O", 0.4657, 0.9278, 0.577], ["O", 0.4588, 0.9143, 0.6983], ["O", 0.5036, 0.5483, 0.8915], ["O", 0.8835, 0.318, 0.8232], ["O", 0.2953, 0.7539, 0.9175], ["Hf", 0.2933, 0.4843, 0.7891], ["O", 0.3395, 0.7179, 0.6786], ["Si", 0.8985, 0.0116, 0.4995], ["O", 0.1223, 0.1269, 0.9917], ["O", 0.0722, 0.1426, 0.6432], ["O", 0.4748, 0.8299, 0.8682]]}, "structure_after_r2scan": {"lattice_angstrom": [[10.88, 0.0, 0.0], [0.0, 10.88, 0.0], [0.0, 0.0, 33.554]], "sites_fractional": [["Si", 0.0158, 0.0306, 0.4085], ["Si", 0.2363, 0.2235, 0.4048], ["Si", 0.0189, 0.5153, 0.4086], ["Si", 0.2175, 0.7296, 0.4069], ["Si", 0.5144, 0.0244, 0.4028], ["Si", 0.7249, 0.2296, 0.395], ["Si", 0.5149, 0.5264, 0.4031], ["Si", 0.7339, 0.7258, 0.4069], ["Si", 0.1276, 0.3745, 0.3682], ["Si", 0.3696, 0.1196, 0.3617], ["Si", 0.1147, 0.8769, 0.3684], ["Si", 0.3664, 0.6302, 0.3658], ["Si", 0.6151, 0.3795, 0.3622], ["Si", 0.8785, 0.1233, 0.3626], ["Si", 0.6265, 0.8727, 0.368], ["Si", 0.8766, 0.6208, 0.3669], ["Si", 0.0032, 0.2535, 0.3245], ["Si", 0.2434, 0.9924, 0.3242], ["Si", 0.9972, 0.7493, 0.3254], ["Si", 0.2489, 0.4985, 0.3251], ["Si", 0.495, 0.2488, 0.3229], ["Si", 0.7491, 0.996, 0.3246], ["Si", 0.4988, 0.7519, 0.3255], ["Si", 0.7509, 0.5004, 0.3242], ["Si", 0.125, 0.125, 0.2837], ["Si", 0.375, 0.375, 0.2837], ["Si", 0.125, 0.625, 0.2837], ["Si", 0.375, 0.875, 0.2837], ["Si", 0.625, 0.125, 0.2837], ["Si", 0.875, 0.375, 0.2837], ["Si", 0.625, 0.625, 0.2837], ["Si", 0.875, 0.875, 0.2837], ["Si", 0.0, 0.0, 0.2432], ["Si", 0.25, 0.25, 0.2432], ["Si", 0.0, 0.5, 0.2432], ["Si", 0.25, 0.75, 0.2432], ["Si", 0.5, 0.0, 0.2432], ["Si", 0.75, 0.25, 0.2432], ["Si", 0.5, 0.5, 0.2432], ["Si", 0.75, 0.75, 0.2432], ["Si", 0.125, 0.375, 0.2026], ["Si", 0.375, 0.125, 0.2026], ["Si", 0.125, 0.875, 0.2026], ["Si", 0.375, 0.625, 0.2026], ["Si", 0.625, 0.375, 0.2026], ["Si", 0.875, 0.125, 0.2026], ["Si", 0.625, 0.875, 0.2026], ["Si", 0.875, 0.625, 0.2026], ["Si", 0.0, 0.25, 0.1621], ["Si", 0.25, 0.0, 0.1621], ["Si", 0.0, 0.75, 0.1621], ["Si", 0.25, 0.5, 0.1621], ["Si", 0.5, 0.25, 0.1621], ["Si", 0.75, 0.0, 0.1621], ["Si", 0.5, 0.75, 0.1621], ["Si", 0.75, 0.5, 0.1621], ["Si", 0.125, 0.125, 0.1216], ["Si", 0.375, 0.375, 0.1216], ["Si", 0.125, 0.625, 0.1216], ["Si", 0.375, 0.875, 0.1216], ["Si", 0.625, 0.125, 0.1216], ["Si", 0.875, 0.375, 0.1216], ["Si", 0.625, 0.625, 0.1216], ["Si", 0.875, 0.875, 0.1216], ["Si", 0.0027, 0.9951, 0.0822], ["Si", 0.2487, 0.2544, 0.0815], ["Si", 0.0042, 0.4983, 0.0795], ["Si", 0.2563, 0.7441, 0.0792], ["Si", 0.5027, 0.9976, 0.0803], ["Si", 0.7499, 0.2497, 0.0816], ["Si", 0.4975, 0.5037, 0.0794], ["Si", 0.7505, 0.7514, 0.0822], ["Si", 0.1328, 0.3788, 0.0364], ["Si", 0.3747, 0.1274, 0.043], ["Si", 0.1306, 0.8705, 0.0409], ["Si", 0.3791, 0.6278, 0.0327], ["Si", 0.6246, 0.3734, 0.0413], ["Si", 0.8793, 0.1253, 0.0436], ["Si", 0.6329, 0.8755, 0.0391], ["Si", 0.8746, 0.6269, 0.0421], ["Si", 0.0206, 0.2253, 0.0035], ["Si", 0.2272, 0.027, 0.0047], ["Si", 0.9857, 0.7657, 0.0017], ["Si", 0.2838, 0.4705, 0.9921], ["Si", 0.4855, 0.2619, 0.0024], ["Si", 0.7875, 0.9801, 0.0025], ["Si", 0.5357, 0.7359, 0.9952], ["Si", 0.7301, 0.5197, 0.0041], ["O", 0.2922, 0.9771, 0.9642], ["O", 0.9453, 0.2682, 0.9647], ["O", 0.1068, 0.4718, 0.7957], ["O", 0.753, 0.8895, 0.8677], ["O", 0.3637, 0.1143, 0.5296], ["O", 0.6853, 0.746, 0.5585], ["O", 0.6986, 0.8215, 0.7825], ["Hf", 0.7843, 0.7072, 0.5097], ["O", 0.6252, 0.4063, 0.8346], ["O", 0.3543, 0.1564, 0.8101], ["O", 0.5187, 0.815, 0.9514], ["Si", 0.5699, 0.1838, 0.9179], ["Hf", 0.5379, 0.7771, 0.5881], ["O", 0.5203, 0.7123, 0.7233], ["O", 0.4257, 0.4747, 0.5225], ["O", 0.9577, 0.9948, 0.4515], ["Hf", 0.3538, 0.2914, 0.6849], ["O", 0.0414, 0.3476, 0.5171], ["O", 0.898, 0.8827, 0.9925], ["Si", 0.401, 0.2166, 0.7702], ["O", 0.2641, 0.7919, 0.4485], ["Hf", 0.8437, 0.4745, 0.767], ["Hf", 0.4334, 0.1707, 0.4794], ["O", 0.393, 0.1245, 0.7303], ["O", 0.944, 0.6994, 0.8771], ["O", 0.6874, 0.5579, 0.7622], ["Si", 0.0142, 0.2256, 0.5453], ["O", 0.6229, 0.6261, 0.4095], ["Hf", 0.6872, 0.2531, 0.8106], ["Si", 0.0016, 0.5003, 0.6777], ["O", 0.9161, 0.2782, 0.5779], ["O", 0.1185, 0.5915, 0.6802], ["O", 0.8348, 0.1207, 0.7925], ["O", 0.3147, 0.257, 0.4449], ["O", 0.4014, 0.6622, 0.5839], ["O", 0.6454, 0.5846, 0.4976], ["Hf", 0.3239, 0.3814, 0.9037], ["Si", 0.6252, 0.5262, 0.8637], ["Hf", 0.6617, 0.2221, 0.7113], ["Si", 0.4634, 0.7744, 0.6839], ["Hf", 0.0255, 0.3936, 0.6069], ["O", 0.6509, 0.6525, 0.8378], ["O", 0.1722, 0.4731, 0.5879], ["O", 0.8125, 0.4727, 0.9658], ["O", 0.6204, 0.1299, 0.4082], ["Hf", 0.2959, 0.5548, 0.5541], ["O", 0.4095, 0.626, 0.8055], ["Hf", 0.8156, 0.9606, 0.7628], ["Si", 0.7382, 0.2438, 0.482], ["O", 0.9215, 0.5126, 0.7172], ["Hf", 0.1203, 0.1165, 0.8722], ["O", 0.7041, 0.231, 0.9044], ["O", 0.5447, 0.2535, 0.7697], ["O", 0.5284, 0.2899, 0.6801], ["O", 0.8119, 0.3502, 0.5055], ["O", 0.9084, 0.5694, 0.5172], ["Hf", 0.9696, 0.1609, 0.6906], ["Si", 0.3004, 0.7624, 0.4943], ["Hf", 0.3789, 0.9176, 0.9187], ["O", 0.3209, 0.4618, 0.6759], ["O", 0.4654, 0.2685, 0.8981], ["O", 0.9106, 0.0069, 0.7165], ["O", 0.438, 0.7011, 0.4944], ["O", 0.9237, 0.8707, 0.7978], ["O", 0.4588, 0.0195, 0.4484], ["Si", 0.185, 0.1266, 0.6134], ["O", 0.6046, 0.108, 0.8314], ["Hf", 0.3631, 0.6655, 0.8633], ["O", 0.9336, 0.523, 0.6356], ["O", 0.2498, 0.4987, 0.9452], ["O", 0.0186, 0.7085, 0.9556], ["Si", 0.4816, 0.9959, 0.7346], ["O", 0.0471, 0.3529, 0.6685], ["Hf", 0.4524, 0.014, 0.835], ["O", 0.7407, 0.5077, 0.893], ["O", 0.9769, 0.461, 0.8953], ["Si", 0.5025, 0.5617, 0.491], ["Si", 0.3411, 0.9865, 0.5532], ["Hf", 0.0387, 0.5437, 0.8455], ["O", 0.8039, 0.2114, 0.677], ["O", 0.2874, 0.2031, 0.6396], ["O", 0.2834, 0.4746, 0.853], ["O", 0.8963, 0.5947, 0.8112], ["O", 0.1199, 0.622, 0.42], ["O", 0.3875, 0.3592, 0.9805], ["Si", 0.9316, 0.4367, 0.497], ["Si", 0.9612, 0.2119, 0.7915], ["O", 0.3051, 0.0234, 0.8748], ["O", 0.1327, 0.2192, 0.578], ["O", 0.5536, 0.1893, 0.9662], ["O", 0.6276, 0.0428, 0.7303], ["O", 0.2019, 0.258, 0.8977], ["O", 0.4593, 0.9401, 0.7787], ["Hf", 0.871, 0.3078, 0.9145], ["O", 0.2431, 0.0107, 0.5899], ["O", 0.0774, 0.9469, 0.8948], ["O", 0.9959, 0.0965, 0.5233], ["O", 0.5916, 0.2504, 0.4882], ["O", 0.5551, 0.7768, 0.6469], ["O", 0.748, 0.3187, 0.7525], ["O", 0.1262, 0.1287, 0.4182], ["O", 0.9682, 0.4566, 0.4503], ["O", 0.1674, 0.6793, 0.8541], ["O", 0.0008, 0.2352, 0.7455], ["Hf", 0.6795, 0.8931, 0.9201], ["O", 0.9576, 0.1838, 0.8866], ["O", 0.622, 0.6137, 0.9872], ["O", 0.7806, 0.1046, 0.4929], ["O", 0.7797, 0.2776, 0.4368], ["O", 0.5381, 0.0348, 0.9061], ["O", 0.7793, 0.7558, 0.4512], ["O", 0.7444, 0.0143, 0.9571], ["O", 0.7605, 0.7423, 0.9362], ["Hf", 0.5746, 0.6848, 0.7775], ["O", 0.2922, 0.8869, 0.5207], ["Si", 0.2618, 0.5901, 0.692], ["Hf", 0.8626, 0.6026, 0.9264], ["Hf", 0.0994, 0.7787, 0.9036], ["O", 0.8677, 0.8807, 0.515], ["O", 0.3244, 0.3345, 0.7528], ["O", 0.4689, 0.496, 0.4481], ["Hf", 0.8167, 0.7657, 0.831], ["O", 0.2708, 0.5882, 0.7401], ["O", 0.074, 0.1555, 0.8162], ["O", 0.2131, 0.6608, 0.5158], ["O", 0.4663, 0.9344, 0.5726], ["O", 0.4363, 0.9175, 0.6974], ["O", 0.4914, 0.5482, 0.8862], ["O", 0.8896, 0.3335, 0.8118], ["O", 0.283, 0.7601, 0.9135], ["Hf", 0.281, 0.4882, 0.7871], ["O", 0.3327, 0.708, 0.6741], ["Si", 0.8984, 0.0114, 0.4962], ["O", 0.1229, 0.1235, 0.9888], ["O", 0.0758, 0.1005, 0.6454], ["O", 0.4517, 0.8335, 0.8615]]}, "definitions": "The barrier for holes is the channel's valence edge less the insulator's, and that for electrons is the insulator's conduction edge less the channel's. By our own rule, the glass's valence edge passes over one filled level for every 20 anions, which in oxides usually puts it 0.2 to 0.7 eV under the highest, and with nitrogen can put it further. Its conduction edge passes over up to as many empty levels that are spread over fewer than ten atoms.", "run_times": ["r²SCAN and HSE06 on the channel's crystal in our DFT code (8 atoms): 26 s on 16 vCPUs (Intel Xeon).", "melt, quench and vibrations of the glass with PET-MAD, 6 runs (105 atoms): 1,187 to 1,259 s each on 4 vCPUs (Intel Xeon).", "r²SCAN relaxation of the glass in our DFT code, 6 runs (105 atoms): 178 to 429 s each on 16 vCPUs (AMD EPYC, Intel Xeon).", "levels of the glass in our DFT code, once with HSE06 and twice with dielectric-dependent PBE0, 6 runs (105 atoms): 356 to 573 s each on 16 vCPUs (AMD EPYC, Intel Xeon).", "melt and quench of the insulator on the channel with PET-MAD, 10 runs (224 atoms): 800 to 2,045 s each on 16 vCPUs (AMD EPYC, Intel Xeon).", "r²SCAN relaxation of the stack in our DFT code, 10 runs (224 atoms): 134 to 281 s each on 16 vCPUs (AMD EPYC, Intel Xeon)."]}